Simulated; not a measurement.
{"formula": "Sc2Fe3Al", "space_group": "R-3m", "property": "magnetic ground state among collinear orders", "method": {"name": "r²SCAN", "program": "dft", "known_error": "On metals of V to Ni other than oxides and halides in our tests, it told rightly whether a magnet has a net moment or is an antiferromagnet in 82 of 96, made strong magnets' net moments 14% too large on average, and gave moments to 13 of 22 that have no magnetic order. Its competing phases and elements may have used any of our builds. Put on one zero, their energies agreed within 0.13 meV per atom in nine of ten, but about one magnetic run in fifty ended in another state."}, "notes": ["The moments are spins alone, and a site's is that within a sphere whose radius is about 0.4 of its atom's shortest bond.", "r²SCAN puts the magnetic metals Cr, Fe and Co too low in energy beside many of their compounds, so one that has been made can seem unstable, most of all where that element is among its competing phases.", "Plain r²SCAN's moments in the antiferromagnetic metals that we tested were about right where the measured ones are large, but 1 to 2 μB too high where those are about 2 μB or less. Plain r²SCAN also gives moments, small or large, to many metals that have no magnetic order."], "caution": "Some of these results are doubtful; see the notes after them.", "values": {"magnetic_order": "antiferromagnetic", "kind_of_order_is_decided_in_this_method": true, "net_moment_μB_per_formula_unit": 0.0, "site_moments_μB": {"Sc": [0.25, -0.25], "Fe": [2.43, -2.43]}, "list_of_orders": [{"order": "the ground state's order (spins opposed in none of the Fe–Fe pairs at 2.54 Å and half at 4.39 Å)", "energy_meV_per_magnetic_atom": -24}, {"order": "parallel spins on Fe with Sc opposed", "energy_meV_per_magnetic_atom": 0}, {"order": "spins opposed in 1/3 of the Fe–Fe pairs at 2.54 Å and half at 4.39 Å", "energy_meV_per_magnetic_atom": 104}, {"order": "spins opposed in 1/3 of the Fe–Fe pairs at 2.54 Å and 2/3 at 4.39 Å", "energy_meV_per_magnetic_atom": 106}]}, "structure": {"cell": {"a": 5.064, "c": 12.423}, "sites": [["Sc", "6c", 0, 0, 0.3783], ["Fe", "9d", 0.5, 0, 0.5], ["Al", "3a", 0, 0, 0]], "relaxed_in": "r²SCAN", "starting_structure": "a guess, made by putting other elements into a known structure and scaling its cell"}, "ground_state": {"method": "r²SCAN", "program": "dft", "energy_above_hull_meV_per_atom": 14}, "notes_on_the_results": {"notes": ["By their coarse meshes of k-points, the list's energies can be several meV off.", "Spins are parallel out to 2.53 Å, and opposed in half of the Fe–Fe pairs at 4.39 Å and in half at 5.07 Å. The spins form alternating (001) layers, 4.1 Å apart.", "This is the lowest state found from 15 collinear starts. The list's distances and energies, per Fe, are from rougher runs with fewer k-points, on the structure relaxed from parallel spins. With the two compared states relaxed and with the full k-points, this state lies 26 meV per Fe below the state whose large Fe spins are parallel. The list leaves out further states, from +201 up."]}}